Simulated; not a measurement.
{"formula": "C26H20CoN10S2", "space_group": "C2/m", "property": "magnetic ground state among collinear orders", "method": {"name": "r²SCAN+rVV10", "program": "dft", "known_error": "On insulators without a U in our tests, it told rightly whether a magnet has a net moment or is an antiferromagnet in 124 of 135, missed measured ordered moments by 0.4 μB on average, and gave an order to 9 of 22 that really have none. Its competing phases and elements may have used one too. Put on one zero, their energies agreed within 0.13 meV per atom in nine of ten, but about one magnetic run in fifty ended in another state."}, "notes": ["The moments are spins alone, and a site's is that within a sphere whose radius is about 0.4 of its atom's shortest bond.", "A label such as N3 counts that element's sites, in the structure's order.", "Without a U, the gap in r²SCAN+rVV10 of a compound with moments on an open d shell can be several times too narrow."], "caution": "Some of these results are doubtful; see the notes after them.", "values": {"magnetic_order": "antiferromagnetic", "kind_of_order_is_decided_in_this_method": false, "net_moment_μB_per_formula_unit": 0.0, "site_moments_μB": {"Co": [2.58, -2.58], "N3": [0.03, -0.03]}, "list_of_orders_from_another_structure_or_filling": [{"order": "the ground state's order (spins opposed in none of the Co–Co pairs at 7.15 Å, none at 9.23 Å and all at 10.43 Å)", "energy_meV_per_magnetic_atom": -38}, {"order": "spins opposed in all of the Co–Co pairs at 7.15 Å, half at 9.23 Å and none at 10.43 Å", "energy_meV_per_magnetic_atom": -18.5}, {"order": "spins opposed in all of the Co–Co pairs at 7.15 Å, half at 9.23 Å and all at 10.43 Å", "energy_meV_per_magnetic_atom": -18.5}, {"order": "spins opposed in none of the Co–Co pairs at 7.15 Å, all at 9.23 Å and all at 10.43 Å", "energy_meV_per_magnetic_atom": 0.0}, {"order": "parallel spins", "energy_meV_per_magnetic_atom": 0}]}, "structure": {"cell": {"a": 7.118, "b": 17.105, "c": 10.418, "beta": 107.76}, "sites": [["Co", "2a", 0, 0, 0], ["C", "4h", 0, 0.1614, 0.5], ["C", "4h", 0, 0.3246, 0.5], ["C", "4i", 0.2151, 0, 0.7651], ["C", "8j", 0.074, 0.283, 0.6192], ["C", "8j", 0.0778, 0.2017, 0.6201], ["C", "8j", 0.1109, 0.3052, 0.8611], ["C", "8j", 0.2098, 0.3594, 0.953], ["C", "8j", 0.2347, 0.1116, 0.2334], ["N", "4i", 0.1281, 0, 0.845], ["N", "8j", 0.1476, 0.3241, 0.7423], ["N", "8j", 0.1931, 0.0898, 0.1065], ["H", "4h", 0, 0.098, 0.5], ["H", "4h", 0, 0.3878, 0.5], ["H", "8j", 0.0182, 0.2564, 0.8673], ["H", "8j", 0.1433, 0.1701, 0.7132], ["H", "8j", 0.1812, 0.0845, 0.3089], ["H", "8j", 0.2153, 0.3666, 0.0567], ["S", "4i", 0.3336, 0, 0.6543]], "relaxed_in": "r²SCAN+rVV10", "starting_structure": "a measured one from the Crystallography Open Database"}, "ground_state": {"method": "r²SCAN+rVV10", "program": "dft", "energy_above_hull_meV_per_atom": 224}, "notes_on_the_results": {"notes": ["By their coarse meshes of k-points, the list's energies can be several meV off.", "Its volume ends 5% smaller than in the measured structure from which it began. The calculation leaves out thermal and zero-point expansion.", "The magnetic order is undecided, since the lowest states are too close to rank with confidence. One of them has a net moment of 3.0 μB per formula unit, and the values are for another. Spins are parallel out to 9.26 Å, and opposed in all of the Co–Co pairs at 10.42 Å and in all at 10.68 Å. The spins form alternating (001) layers, 9.9 Å apart. With its spins parallel, the net moment is 3.00 μB per formula unit, which counts the spin outside the spheres too.", "This is the lowest state found from seven collinear starts. The list's distances and energies, per Co, are from rougher runs with fewer k-points, on the structure to which parallel spins first relaxed. The comparison of the orders puts this state 2.3 meV per Co below parallel spins. The list leaves out further states, from 0.0 up.", "Parallel spins gain 50 meV per Co in a state that another run of the search reached, and that their final run lacks. The comparison of the orders is with that run, which has 15% of this state's k-points and is from another build of the DFT code. So the difference isn't counted as a coupling of the spins, and parallel ones may lie lower still.", "The list is from before parallel spins gained 50 meV per Co, so its differences hold much of that gain, and aren't couplings of the spins."]}}